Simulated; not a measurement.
{"formula": "CePrO2Te", "space_group": "I4mm", "property": "band gap", "method": {"name": "HSE06, without phonons or spin–orbit coupling", "program": "our DFT code", "known_error": "We have no test on such magnets, and in our tests on 44 magnetic insulators of 3d metals HSE06 missed the measured gap by 0.7 eV on average."}, "notes": ["The least direct gap is taken within one spin.", "HSE06's band edges were sought on its k-mesh, at points where the ground state's bands lie at or near their edges, and where its own levels pointed to a narrower gap. So a place that symmetry doesn't fix is usually taken from those bands, and is only rough.", "Real 4f levels can lie within the gap, and absorb light below it.", "Spin–orbit coupling, which is left out, splits a partly filled f shell, and may change this gap markedly.", "Coordinates of k are in the reciprocal axes of the conventional cell.", "The remaining notes are on the crystal's structure and ground state.", "Pr is calculated as trivalent, with its 4f electrons held in the core, so their moment and levels are left out. Its PAW file is pslibrary's, regenerated with an added f projector that was set by agreement with VASP.", "The ground state's values with spin–orbit coupling are our DFT code's without it, plus the changes that VASP finds in r²SCAN, since our DFT code can't add it with our PAW files that hold 4f electrons in the core.", "r²SCAN can choose the wrong magnetic order, or give one to a crystal that really has none."], "caution": "The crystal's structure or ground state is in some doubt; see the notes after the results.", "values": {"band_gap_eV": 2.47, "gap_type": "indirect", "valence_top_at": "Γ", "conduction_bottom_at": "zone-boundary point k = (0.5, 0.5, 0)", "least_direct_gap_eV": 2.74, "least_direct_gap_at": "near k = (0.4, 0.38, 0.87)", "band_gap_with_spin_orbit_eV": null}, "structure": {"cell": {"a": 4.089, "c": 13.009}, "sites": [["Ce", "2a", 0, 0, 0], ["Pr", "2a", 0, 0, 0.3181], ["O", "4b", 0, 0.5, 0.4115], ["Te", "2a", 0, 0, 0.6623]], "relaxed_in": "r²SCAN", "starting_structure": "a calculated one from the Open Quantum Materials Database"}, "ground_state": {"method": "r²SCAN", "program": "our DFT code", "energy_above_hull_meV_per_atom": 0, "band_gap_eV": 0.62, "band_gap_with_spin_orbit_eV": 0.57, "magnetic_order_without_the_4f_moments_of_Pr": "ferromagnetic", "kind_of_order_is_decided_in_this_method": false}, "notes_on_the_results": {"notes": ["Both edges belong to the majority spin.", "HSE06 with spin–orbit coupling isn't set up here for magnets. The change that the coupling makes in VASP's r²SCAN would leave a gap of 2.42 eV, but what it does to this partly filled shell there needn't hold in HSE06.", "The remaining notes are on the crystal's structure and ground state.", "r²SCAN leaves the 4f electron of trivalent Ce at the Fermi level, which can make an insulator a metal. A partly filled 4f shell has several states in r²SCAN, and a calculation can end in one that is up to 0.1 eV per atom above the lowest. Pr's filled 4f level can really lie above the anions' bands, and narrow the gap greatly. Pr₂O₃'s measured optical gap is 3.9 eV (quoted by Boust et al., arXiv:2110.00400), while in our test HSE06 gave 5.3 with Pr's 4f shell frozen.", "The magnetic order is undecided, since an order that lay near or below parallel spins in rougher runs has no final run on this structure.", "A distortion to a lower symmetry strains the crystal by up to 0.4% and shifts atoms by up to 0.03 Å, which is averaged out in the structure that is given.", "The ground state's band edges weren't searched for again with spin–orbit coupling, so its gap with that may be too wide."]}, "run_times": {"this_property": ["Our DFT code, HSE06 single point with band energies (5 atoms, 64 k-points, bands at 6 k-points, spin-polarised): 15 min on 16 vCPUs (AMD EPYC)."]}}